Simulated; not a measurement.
{"formula": "LaNi2Al3", "space_group": "Cmcm", "property": "electron–phonon coupling and superconductivity", "method": {"name": "Harmonic phonons and their coupling to the electrons by linear response in r²SCAN, without spin–orbit coupling, and then the isotropic Eliashberg equations, with an assumed μ* of 0.13, the conventional value (arXiv:cond-mat/9604124), which we take at the phonons' root mean square energy", "program": "dft", "known_error": "In our tests on 39 superconductors it gave 0.3 to 5.5 times the measured transition temperature, and typically 1.3 times, on 20 its λ was typically 1.5 times the value inferred from experiment, and a few metals that hardly superconduct, or don't, got transitions of up to 12 K."}, "notes": ["The mesh of phonons stands for a supercell 13 Å wide. The electrons' smearing of 0.4 eV, with which the phonons were calculated, can hide a weak charge-density wave. For the sums over the Fermi surface, the phonons and their coupling were interpolated onto a much denser mesh.", "A transition temperature of zero means that none was found down to 0.1 K."], "caution": "The crystal's structure or ground state is in some doubt; see the notes after the results.", "values": {"electron_phonon_coupling_lambda": 0.22, "lambda_by_the_element_that_moves": {"La": 0.09, "Ni": 0.06, "Al": 0.08}, "three_lowest_branches_share_of_lambda_percent": 21, "most_strongly_coupled_share_of_the_zone_that_gives_half_of_lambda_percent": 42, "superconducting_temperature_K": 0.0, "superconducting_temperature_at_other_mu_star_K": {"0.10": 0, "0.16": 0}, "superconducting_temperature_anisotropic_K": 0.0, "sommerfeld_coefficient_with_phonon_enhancement_mJ_per_K2_per_mol_of_formula_units": 7.4, "states_of_both_spins_at_fermi_level_per_eV_per_atom": 0.43, "plasma_energy_eV": 3.3, "root_mean_square_fermi_speed_1e6_m_per_s": 0.41, "coupling_weighted_logarithmic_mean_phonon_energy_meV": 18, "coupling_weighted_root_mean_square_phonon_energy_meV": 23, "lambda_times_mean_square_phonon_energy_meV2": 120, "phonon_energy_below_which_half_of_lambda_lies_meV": 17, "highest_phonon_energy_meV": 52}, "structure": {"cell": {"a": 10.213, "b": 7.765, "c": 5.098}, "sites": [["La", "4c", 0, 0.1499, 0.25], ["Ni", "8e", 0.3014, 0, 0], ["Al", "4c", 0, 0.5623, 0.25], ["Al", "8g", 0.1993, 0.7772, 0.25]], "relaxed_in": "r²SCAN", "starting_structure": "a measured one from the Crystallography Open Database"}, "ground_state": {"method": "r²SCAN", "program": "dft", "energy_above_hull_meV_per_atom": 0, "magnetic_order": "none"}, "notes_on_the_results": {"notes": ["With an eighth of the points on the mesh for the Fermi surface, λ comes out 7% higher. That is usually mostly the coarser mesh's own error, and no error bar. The full mesh's density of states is within 3% of the converged one. The phonons' own mesh wasn't refined. At q = (0.5, 0.5, 0) and q = (0.5, 0.5, 0.5) in the reciprocal axes of the cell that is given, where a distortion would double the primitive cell, the phonons are merely interpolated, so an instability there could be missed.", "The remaining notes are on the crystal's structure and ground state.", "Learned potentials relaxed some other structures of this formula and put them higher, and DFT didn't calculate them, so one may still be lower."]}, "run_times": {"this_property": ["r²SCAN single point, 2 runs (12 atoms): 11 s (54 k-points) and 14 s (480 k-points) on 4 vCPUs.", "r²SCAN relaxation (12 atoms, 192 k-points, 3 steps): 15 s on 4 vCPUs (Intel Xeon 6975P-C).", "r²SCAN DFPT electron–phonon coupling with its ground state, Boltzmann resistivity and Eliashberg equations (12 atoms, 216 k-points, 8-point q-mesh, 4,096-point fine k- and q-mesh): 1.8 h on 60 vCPUs (Intel Xeon).", "Together these used 107 vCPU-hours."]}}